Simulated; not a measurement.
{"formula": "Li2Pt3B", "space_group": "P4_332", "property": "relaxed structure and ground state", "method": {"name": "revPBE", "program": "dft", "in_general": "The crystal is relaxed with density functional theory in a plane-wave PAW code, using revPBE, a GGA functional, with spin. DFT starts from a learned potential's guess (PET-MAD or PET-OMat) where that lies near the starting structure, and from the starting structure too where the guess goes far. A few collinear magnetic orders are tried wherever a moment survives, and the relaxation keeps the starting symmetry unless such an order lowers it. All this is at 0 K, for perfectly ordered crystals, without zero-point energy, spin–orbit coupling, a Hubbard U or long-range dispersion forces."}, "structure": {"cell": {"a": 6.868}, "sites": [["Li", "8c", 0.4457, 0.4457, 0.4457], ["Pt", "12d", 0.125, 0.6895, 0.5605], ["B", "4a", 0.125, 0.125, 0.125]], "relaxed_in": "revPBE", "starting_structure": "a measured one from the Crystallography Open Database", "before_relaxation": {"space_group": "P4_332", "cell": {"a": 6.755}, "sites": [["Li", "8c", 0.457, 0.457, 0.457], ["Pt", "12d", 0.125, 0.6921, 0.5579], ["B", "4a", 0.125, 0.125, 0.125]]}}, "values": {"volume_Å3_per_atom": 13.5, "density_g_per_cm3": 12.51, "formation_energy_eV_per_atom": -0.575, "band_gap_eV": 0.0, "magnetic_order": "none"}, "measured": ["Measured at an unlisted temperature: a = 6.755 Å (Eibenstein and Jung, Journal of Solid State Chemistry, 1997; COD 1511225). The relaxed volume is 5.1% larger. In the measured cell, the relaxed fractional coordinates put every atom within 0.14 Å of its measured place. One Pt atom's 2 nearest Li in the measured crystal lie at a mean of 2.63 Å, and in the relaxed one the same atoms lie at a mean of 2.79 Å. Either the calculation or the measurement may be at fault, since published coordinates are often much less sure than the cell."], "notes_on_the_results": {"notes": ["Relaxed Li₂Pt₃B: space group P4_332, 24 atoms in the primitive cell, 13.50 Å³ per atom, 12.51 g/cm³", "Neighbours: Li has 3 Li at 2.62 Å and 9 Pt (3 at 2.79, 3 at 2.85 and 3 at 2.88 Å). Pt has 2 B at 2.18 Å (149° apart), 6 Li (2 at 2.79, 2 at 2.85 and 2 at 2.88 Å) and 4 Pt at 2.79 Å. B has 6 Pt at 2.18 Å.", "Formation energy: −0.575 eV per atom, from bcc Li (space group Im-3m), fcc Pt (space group Fm-3m) and α-rhombohedral B (space group R-3m).", "Magnetism: no moments. No lower state came from starting with parallel spins.", "Band gap (revPBE): none, so it is a metal. The density of states at the Fermi level, averaged over about 0.1 eV, is 0.37 per eV per atom."]}, "run_times": {"this_calculation": ["revPBE single point, 5 runs (24 atoms): from 7 s (5×5×5 k-mesh, light settings) to 23 s (32 k-points, spin-polarised) on 4 vCPUs, summing to 74 s.", "revPBE relaxation (24 atoms, 128 k-points, 5 steps): 10 s on 16 vCPUs (AMD EPYC).", "revPBE single point with band energies (24 atoms, 128 k-points, bands at 48 k-points): 15 s on 16 vCPUs (AMD EPYC).", "Together these used 12 vCPU-minutes."]}}